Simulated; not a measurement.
{"formula": "Ag7As", "space_group": "Fm-3m", "property": "orbital make-up of the electronic states", "method": {"name": "r²SCAN, with Löwdin's projections of the states", "program": "our DFT code", "known_error": "In our tests on 61 crystals, our DFT code and VASP agreed within 0.05 eV on a centre and 1 point on a share nine times in ten, but another choice of orbitals often changes a share by 10 to 60% of itself, and typically moves a centre by 0.1 eV, or by 0.3 for an early metal's d and 0.7 for a metal's p."}, "notes": ["Our DFT code projects the states on free atoms' orbitals, made orthogonal by Löwdin's method, and our own script averages over energy, so counts and shares are approximate.", "A shell's centre is the mean energy of the middle 80% of its filled states, over all its element's atoms, and its marks are the means around their 10% and 90% points. Its count includes its share of the bonds, so a formally empty shell has one too.", "Energies are from the Fermi level, and states are counted down to −12 eV, or −17 for As 4s and As 4p. A shell may have gaps between its marks, so its centre is a mean and needn't be a level. Weight in a distant band can pull a mark far out, and the centre too.", "Densities of states are of both spins, and are converged to about 5%, except beside narrow peaks and in dips. Those at the Fermi level are averaged over about 0.1 eV, so beside a steep edge they take in its tail."], "caution": "Some of these results are doubtful; see the notes after them.", "values": {"filled_shells": {"Ag 4d": {"electrons_per_atom": 9.9, "centre_eV": -4.77, "lower_mark_eV": -6.1, "upper_mark_eV": -3.4}, "As 4s": {"electrons_per_atom": 1.9, "centre_eV": -10.82, "lower_mark_eV": -11.9, "upper_mark_eV": -2.9}, "As 4p": {"electrons_per_atom": 3.9, "centre_eV": -3.63, "lower_mark_eV": -6.5, "upper_mark_eV": -0.6}}, "states_at_the_fermi_level_per_eV_per_atom": 0.23, "mean_states_per_eV_per_atom_in_ranges_from_the_fermi_level": {"−1.5 to 0 eV": 0.29, "−0.3 to 0 eV": 0.31, "0 to 0.3 eV": 0.22, "0 to 1.5 eV": 0.28}, "shares_at_the_fermi_level_percent": {"As 4p": 26, "Ag 4d": 14, "As 4s": 3, "the rest": 57}, "states_at_the_fermi_level_per_eV_per_atom_of_its_element": {"Ag 4d": 0.037, "As 4s": 0.051, "As 4p": 0.48}}, "structure": {"cell": {"a": 8.241}, "sites": [["Ag", "4a", 0, 0, 0], ["Ag", "24d", 0, 0.25, 0.25], ["As", "4b", 0.5, 0.5, 0.5]], "relaxed_in": "r²SCAN", "starting_structure": "a calculated one from the Alexandria database"}, "ground_state": {"method": "r²SCAN", "program": "our DFT code", "energy_above_hull_meV_per_atom": 69, "magnetic_order": "none"}, "notes_on_the_results": {"notes": ["Within 1.5 eV of the Fermi level the density of states, per eV and atom and averaged over about 0.1 eV, is highest (0.39) at +0.85 eV. Within 1.5 eV of the Fermi level it is lowest (0.18) at +0.35 eV.", "The rest of the states lies in shells that aren't named, such as most elements' outer s, or in no orbital, as between the atoms. At the Fermi level it is so large that the named shells are a poor description. Most metals' empty p shells aren't projected on, so their neighbours' counts and shares take in part of that weight."]}, "run_times": {"this_property": ["Our DFT code, r²SCAN single point with density of states (8 atoms, 8×8×8 k-mesh, 14×14×14 k-mesh for the density of states): 25 s on 4 vCPUs (AMD EPYC)."]}}